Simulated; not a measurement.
{"formula": "C18H26CuN4O4S2", "space_group": "P-1", "property": "electric field gradients and quadrupole couplings", "method": {"name": "r²SCAN+rVV10", "program": "dft", "known_error": "In our tests on 74 crystals, none a known magnet or with a U, 83 quadrupole couplings lay typically 10% from the measured ones, but small ones can be far off, and in four salts with nearly degenerate d orbitals Fe's Mössbauer splittings were mostly 1.6 to 3 times too large."}, "notes": ["The gradients are for atoms at rest. Vzz is the tensor's principal value of largest size. A coupling is the size of eQVzz/h, for the isotope's tabulated quadrupole moment Q (Stone, IAEA, INDC(NDS)-0833, 2021). A site's number counts its element's sites in the structure's order.", "The gradients are those of the magnetic state, whose order, uneven filling of the orbitals or slight distortion can give a site a gradient or an asymmetry that the structure's symmetry forbids. Where it makes a site's atoms differ, the largest is given. An NQR line leaves out the hyperfine field of that order, which would split it.", "Our tests had no ²H, and no ¹⁴N in a molecule. Where water or a CH₃, NH₃ or NH₄ group turns, a measured coupling is an average, and can be far smaller.", "The remaining notes are on the crystal's structure and ground state.", "Without a U, the gap in r²SCAN+rVV10 of a compound with moments on an open d shell can be several times too narrow.", "r²SCAN+rVV10 can choose the wrong magnetic order, or give one to a crystal that really has none."], "caution": "Some of these results are doubtful; see the notes after them.", "structure": {"cell": {"a": 5.476, "b": 7.681, "c": 12.61, "alpha": 75.69, "beta": 86.37, "gamma": 70.91}, "sites": [["N", "2i", 0.1051, 0.7937, 0.921], ["N", "2i", 0.2547, 0.0944, 0.8984], ["H", "2i", 0.0339, 0.269, 0.0749], ["H", "2i", -0.0179, 0.982, 0.7706], ["H", "2i", 0.0653, 0.2001, 0.5988], ["H", "2i", 0.1662, 0.4979, 0.1614], ["H", "2i", 0.3676, 0.1687, 0.5344], ["H", "2i", 0.2663, 0.6904, 0.9583], ["H", "2i", 0.2401, 0.7742, 0.7605], ["H", "2i", 0.1871, 0.0196, 0.5273], ["H", "2i", 0.3827, 0.2637, 0.3283], ["H", "2i", 0.3337, 0.6256, 0.5036], ["H", "2i", 0.3791, 0.0668, 0.7373], ["H", "2i", 0.4449, 0.6042, 0.3269], ["H", "2i", 0.4566, 0.125, 0.1551], ["Cu", "1a", 0, 0, 0], ["C", "2i", 0.0395, 0.303, 0.4242], ["C", "2i", 0.056, 0.4687, 0.2343], ["C", "2i", 0.1717, 0.1658, 0.5265], ["C", "2i", 0.1768, 0.3381, 0.3283], ["C", "2i", 0.1628, 0.8798, 0.8088], ["C", "2i", 0.2088, 0.4358, 0.7653], ["C", "2i", 0.2246, 0.5997, 0.5773], ["C", "2i", 0.3542, 0.98, 0.8178], ["C", "2i", 0.3491, 0.4699, 0.6712], ["O", "2i", 0.2914, 0.3523, 0.9758], ["O", "2i", 0.361, 0.789, 0.1419], ["S", "2i", 0.3652, 0.2627, 0.8842]], "relaxed_in": "r²SCAN+rVV10", "starting_structure": "a measured one from the Crystallography Open Database"}, "values": {"sites": {"N1": {"Vzz_1e21_V_per_m2": -5.76, "asymmetry": 0.44, "isotope": "14N", "quadrupole_coupling_size_MHz": 2.84, "highest_NQR_line_MHz": 2.44}, "N2": {"Vzz_1e21_V_per_m2": -8.81, "asymmetry": 0.72, "isotope": "14N", "quadrupole_coupling_size_MHz": 4.36, "highest_NQR_line_MHz": 4.05}, "H1": {"Vzz_1e21_V_per_m2": 3.31, "asymmetry": 0.1, "isotope": "2H", "quadrupole_coupling_size_MHz": 0.229, "highest_NQR_line_MHz": 0.177}, "H2": {"Vzz_1e21_V_per_m2": 2.69, "asymmetry": 0.06, "isotope": "2H", "quadrupole_coupling_size_MHz": 0.186, "highest_NQR_line_MHz": 0.142}, "H3": {"Vzz_1e21_V_per_m2": 2.79, "asymmetry": 0.04, "isotope": "2H", "quadrupole_coupling_size_MHz": 0.193, "highest_NQR_line_MHz": 0.147}, "H4": {"Vzz_1e21_V_per_m2": 2.83, "asymmetry": 0.07, "isotope": "2H", "quadrupole_coupling_size_MHz": 0.195, "highest_NQR_line_MHz": 0.15}, "H5": {"Vzz_1e21_V_per_m2": 2.82, "asymmetry": 0.04, "isotope": "2H", "quadrupole_coupling_size_MHz": 0.195, "highest_NQR_line_MHz": 0.148}, "H6": {"Vzz_1e21_V_per_m2": 3.4, "asymmetry": 0.11, "isotope": "2H", "quadrupole_coupling_size_MHz": 0.235, "highest_NQR_line_MHz": 0.183}, "H7": {"Vzz_1e21_V_per_m2": 2.69, "asymmetry": 0.04, "isotope": "2H", "quadrupole_coupling_size_MHz": 0.186, "highest_NQR_line_MHz": 0.142}, "H8": {"Vzz_1e21_V_per_m2": 2.76, "asymmetry": 0.02, "isotope": "2H", "quadrupole_coupling_size_MHz": 0.191, "highest_NQR_line_MHz": 0.144}, "H9": {"Vzz_1e21_V_per_m2": 2.88, "asymmetry": 0.07, "isotope": "2H", "quadrupole_coupling_size_MHz": 0.199, "highest_NQR_line_MHz": 0.153}, "H10": {"Vzz_1e21_V_per_m2": 2.89, "asymmetry": 0.07, "isotope": "2H", "quadrupole_coupling_size_MHz": 0.2, "highest_NQR_line_MHz": 0.153}, "H11": {"Vzz_1e21_V_per_m2": 2.68, "asymmetry": 0.07, "isotope": "2H", "quadrupole_coupling_size_MHz": 0.185, "highest_NQR_line_MHz": 0.142}, "H12": {"Vzz_1e21_V_per_m2": 2.86, "asymmetry": 0.05, "isotope": "2H", "quadrupole_coupling_size_MHz": 0.198, "highest_NQR_line_MHz": 0.151}, "H13": {"Vzz_1e21_V_per_m2": 2.65, "asymmetry": 0.04, "isotope": "2H", "quadrupole_coupling_size_MHz": 0.183, "highest_NQR_line_MHz": 0.14}, "Cu": {"Vzz_1e21_V_per_m2": -9.17, "asymmetry": 0.15, "Vzz_axis": "at 89° to its shortest bond (to N)", "isotope": "63Cu", "quadrupole_coupling_size_MHz": 48.8, "highest_NQR_line_MHz": 24.5}, "C1": {"Vzz_1e21_V_per_m2": 3.12, "asymmetry": 0.31}, "C2": {"Vzz_1e21_V_per_m2": 3.15, "asymmetry": 0.12}, "C3": {"Vzz_1e21_V_per_m2": 0.6, "asymmetry": 0.42}, "C4": {"Vzz_1e21_V_per_m2": 2.65, "asymmetry": 0.16}, "C5": {"Vzz_1e21_V_per_m2": 2.7, "asymmetry": 0.23}, "C6": {"Vzz_1e21_V_per_m2": -1.97, "asymmetry": 0.8}, "C7": {"Vzz_1e21_V_per_m2": 2.52, "asymmetry": 0.25}, "C8": {"Vzz_1e21_V_per_m2": 2.58, "asymmetry": 0.19}, "C9": {"Vzz_1e21_V_per_m2": 3.05, "asymmetry": 0.1}, "O1": {"Vzz_1e21_V_per_m2": 12.6, "asymmetry": 0.07, "isotope": "17O", "quadrupole_coupling_size_MHz": 7.8, "highest_NQR_line_MHz": 2.34}, "O2": {"Vzz_1e21_V_per_m2": 11.7, "asymmetry": 0.12, "isotope": "17O", "quadrupole_coupling_size_MHz": 7.25, "highest_NQR_line_MHz": 2.17}, "S": {"Vzz_1e21_V_per_m2": 0.97, "asymmetry": 0.59, "isotope": "33S", "quadrupole_coupling_size_MHz": 1.62, "highest_NQR_line_MHz": 0.858}}}, "ground_state": {"method": "r²SCAN+rVV10", "program": "dft", "energy_above_hull_meV_per_atom": 198, "magnetic_order": "ferromagnetic", "kind_of_order_is_decided_in_this_method": false}, "notes_on_the_results": {"notes": ["By Löwdin's projections, Cu's d orbitals hold 9.34 electrons, and dxy + dx²−y² − (dxz + dyz)/2 − dz² is −0.57, with z along the axis of Vzz. These counts move charge from anions to cations, so they compare only between sites with like neighbours, and to about 0.03 electron. A positive imbalance makes Vzz more positive, but uneven p orbitals, which aren't counted, often outweigh it.", "Where the asymmetry is near 1, Vzz's sign and axis say little.", "The remaining notes are on the crystal's structure and ground state.", "Its volume ends 8% smaller than in the measured structure from which it began. The calculation leaves out thermal and zero-point expansion.", "The magnetic order is undecided, since the lowest states are too close to rank with confidence."]}, "run_times": {"this_property": ["r²SCAN+rVV10 single point with electric field gradients (55 atoms, 96 k-points, spin-polarised): 72 s on 16 vCPUs (AMD EPYC).", "r²SCAN+rVV10 single point (55 atoms, 96 k-points, spin-polarised): 95 s on 16 vCPUs (AMD EPYC).", "Together these used 45 vCPU-minutes."]}}